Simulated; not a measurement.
{"formula": "W3TeO12", "space_group": "P1", "property": "surface energy and band edges", "of": {"face": "(0 1 0)", "terminations": ["half a plane of O, with W at 0.89 Å and TeO2 at 1.12 Å beneath it as cut", "half a plane of O, with 2 O at 0.47 Å and WO2 at 1.55 Å beneath it as cut"]}, "method": {"name": "r²SCAN on a slab", "program": "dft"}, "notes": ["The cut leaves half of one plane on each side, and a face that ends in a whole plane can have very different values.", "The slab's two sides differ, so its energy and stress are their means, and any pair of numbers is in the order of the terminations.", "The slab is bare and stoichiometric. A learned potential (PET-OMat) chose its cut.", "The values leave out spin–orbit coupling.", "The remaining notes are on the crystal's structure and ground state.", "The gap in r²SCAN is typically 20 to 30% too narrow, by our tests."], "caution": "Some of these results are doubtful; see the notes after them.", "values": {"mean_surface_energy_J_per_m2": null, "ionisation_energy_eV": null, "electron_affinity_eV": null}, "structure": {"cell": {"a": 5.147, "b": 5.312, "c": 7.391, "alpha": 87.63, "beta": 89.99, "gamma": 89.99}, "sites": [["W", "1a", 0, 0, 0], ["W", "1a", 0.0048, 0.0465, 0.4999], ["W", "1a", 0.4928, 0.5005, 0.0239], ["Te", "1a", 0.4984, 0.5456, 0.5237], ["O", "1a", 0.0888, 0.0458, 0.2665], ["O", "1a", 0.2, 0.3328, 0.9785], ["O", "1a", 0.207, 0.7552, 0.5687], ["O", "1a", 0.2891, 0.2526, 0.5677], ["O", "1a", 0.2993, 0.8332, 0.9754], ["O", "1a", 0.4083, 0.5448, 0.2713], ["O", "1a", 0.5927, 0.5396, 0.7735], ["O", "1a", 0.7047, 0.2388, 0.066], ["O", "1a", 0.7095, 0.8349, 0.4736], ["O", "1a", 0.7893, 0.3345, 0.4745], ["O", "1a", 0.7969, 0.7386, 0.0647], ["O", "1a", 0.9082, 0.0383, 0.768]], "relaxed_in": "r²SCAN", "starting_structure": "a calculated one from the Materials Project", "slab": {"atoms": 48, "thickness_A": 15.9, "surface_cell": {"a": 5.15, "b": 7.39, "gamma": 90.0}}}, "ground_state": {"method": "r²SCAN", "program": "dft", "energy_above_hull_meV_per_atom": 15, "magnetic_order": "none"}, "notes_on_the_results": {"notes": ["As cut, the slab has an electric field inside, from a polar cut or from charge that passes between its sides, and it wasn't relaxed. Another termination of this face needn't have one. Such a field tilts a slab's levels, and makes its energy depend on its thickness. So its figures are unreliable, and none is given as a value.", "The cut breaks 5.3 Te–O (1.91 Å) and 5.3 W–O (1.78 to 2.05 Å) bonds per nm², for the two new faces together."], "on_the_method": {"known_error": "None applies, since it gives no value."}}, "run_times": {"this_property": ["The learned potential PET-OMat, first guess at the structure, which DFT may not use (16 atoms): 10 s on 4 vCPUs (Intel Xeon).", "The learned potential PET-OMat, screening and relaxations of candidate slabs, 5 runs (at most 128 atoms): from 3.2 min (1 face) to 17 min (13 faces) on 16 vCPUs, summing to 40 min.", "r²SCAN single point, 22 runs: from 9 s (32 atoms, 12 k-points, cell with vacuum) to 6.9 min (192 atoms, 24 k-points, cell with vacuum) on 16 vCPUs (AMD EPYC), summing to 33 min.", "r²SCAN single point, 5 runs: from 16 s (16 atoms, 60 k-points) to 23 s (32 atoms, 6 k-points, cell with vacuum) on 4 vCPUs (AMD EPYC), summing to 1.7 min.", "r²SCAN relaxation in a fixed cell, 5 runs (cell with vacuum): from 23 s (32 atoms, 12 k-points, 9 steps) to 2.9 min (48 atoms, 15 k-points, 10 steps) on 16 vCPUs, summing to 7.0 min.", "r²SCAN single point with band energies (48 atoms, 12 k-points, bands at 29 k-points, cell with vacuum): 55 s on 16 vCPUs (AMD EPYC).", "r²SCAN single point with band energies, 2 runs (16 atoms, bands at 1 k-point): 15 s (32 k-points) and 20 s (54 k-points) on 4 vCPUs (AMD EPYC).", "HSE06 single point, 3 runs: from 25 s (16 atoms, 54 k-points) to 71 s (32 atoms, 12 k-points, cell with vacuum) on 16 vCPUs (AMD EPYC), summing to 2.4 min.", "Together these used 22 vCPU-hours.", "These runs were for 6 cuts of its faces together."]}}